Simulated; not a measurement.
{"formula": "MoSeS", "space_group": "P-3m1", "property": "Seebeck coefficient against doping and temperature", "of": {"carriers": "electrons"}, "method": {"name": "Boltzmann equation at a constant relaxation time, on HSE06's bands with spin–orbit coupling, as our own script fitted them to its levels and r²SCAN's", "program": "The DFT code and BoltzTraP2 26.3.1", "known_error": "In our tests on 16 doped crystals with gaps under 1 eV in r²SCAN, it missed 66 measured coefficients by 20 μV/K in the median, and nine in ten by under 70. Our checks add no k-points between the lines that a note describes, so a value can occasionally be off by several times what they show, above all where many bands cross near an edge, as in a supercell."}, "notes": ["Each mass is that of one parabolic band with as many electrons and the same conductivity or Seebeck coefficient.", "The values without an axis are for grains of all orientations side by side.", "While one sign of carrier conducts, the coefficient depends on how the relaxation time changes with energy, and not on its length. The second set of values has scattering in proportion to the density of states, which in doped crystals missed measurements by more, nearly always falling short, and sometimes had the wrong sign.", "Doping only moves the Fermi level in the static crystal's bands, which is crude at 10²¹ per cm³. Phonon drag and polarons are left out, and whether the crystal can be so doped or so heated isn't calculated."], "caution": "Some of these results are doubtful; see the notes after them.", "structure": {"cell": {"a": 3.238, "c": 12.775}, "sites": [["Mo", "2d", "1/3", "2/3", 0.2401], ["Se", "2d", "1/3", "2/3", 0.6276], ["S", "2d", "1/3", "2/3", 0.8791]], "relaxed_in": "r²SCAN+rVV10", "starting_structure": "a calculated one from the Open Quantum Materials Database"}, "values": {"net_doping_per_cm3": [1e+18, 1e+19, 1e+20, 1e+21], "seebeck_coefficient_microvolt_per_K": {"300 K": [-592, -395, -209, -83], "600 K": [-703, -505, -310, -139], "900 K": [-748, -559, -362, -176]}, "seebeck_coefficient_with_scattering_by_density_of_states_microvolt_per_K": {"300 K": [-531, -334, -147, -34], "600 K": [-625, -427, -233, -77], "900 K": [-640, -487, -292, -116]}, "seebeck_coefficient_by_axis_microvolt_per_K": {"a": {"300 K": [-597, -400, -215, -91], "600 K": [-713, -515, -321, -148], "900 K": [-756, -569, -372, -184]}, "c": {"300 K": [-583, -386, -197, -61], "600 K": [-676, -478, -283, -110], "900 K": [-725, -529, -333, -147]}}, "conductivity_over_relaxation_time_1e18_per_ohm_m_s": {"300 K": [0.044, 0.44, 4.3, 38], "600 K": [0.039, 0.39, 3.8, 34], "900 K": [0.034, 0.33, 3.3, 30]}, "conductivity_over_relaxation_time_by_axis_1e18_per_ohm_m_s": {"a": {"300 K": [0.045, 0.45, 4.4, 43], "600 K": [0.042, 0.42, 4.2, 39], "900 K": [0.038, 0.38, 3.8, 35]}, "c": {"300 K": [0.043, 0.43, 4.2, 29], "600 K": [0.033, 0.33, 3.2, 24], "900 K": [0.025, 0.25, 2.4, 20]}}, "undoped_seebeck_coefficient_microvolt_per_K": {"600 K": -252, "900 K": -157}, "undoped_seebeck_coefficient_with_scattering_by_density_of_states_microvolt_per_K": {"600 K": 585, "900 K": 494}, "undoped_seebeck_coefficient_by_axis_microvolt_per_K": {"a": {"600 K": -102, "900 K": -57}, "c": {"600 K": -861, "900 K": -679}}, "undoped_conductivity_over_relaxation_time_1e18_per_ohm_m_s": {"600 K": 4.7e-05, "900 K": 0.0048}, "undoped_conductivity_over_relaxation_time_by_axis_1e18_per_ohm_m_s": {"a": {"600 K": 5.6e-05, "900 K": 0.006}, "c": {"600 K": 2.8e-05, "900 K": 0.0023}}, "undoped_carriers_of_each_sign_per_cm3": {"600 K": 690000000000000.0, "900 K": 7.8e+16}, "fermi_level_above_the_conduction_band_bottom_eV": {"300 K": [-0.11, -0.05, 0.02, 0.14], "600 K": [-0.29, -0.17, -0.04, 0.11], "900 K": [-0.49, -0.31, -0.13, 0.08]}, "conductivity_mass_in_electron_masses": {"300 K": [0.64, 0.64, 0.65, 0.74], "600 K": [0.72, 0.72, 0.73, 0.82], "900 K": [0.84, 0.84, 0.85, 0.94]}, "seebeck_mass_in_electron_masses": {"300 K": [2.2, 2.2, 2.2, 2.9], "600 K": [2.5, 2.5, 2.6, 2.7], "900 K": [2.6, 2.6, 2.6, 2.6]}, "highest_power_factor_over_relaxation_time_1e10_W_per_m_K2_s": {"300 K": 27, "600 K": 66, "900 K": 93}, "doping_at_that_power_factor_per_cm3": {"300 K": 7e+20, "600 K": 9e+20, "900 K": 1e+21}, "seebeck_coefficient_at_that_power_factor_microvolt_per_K": {"300 K": -97, "600 K": -149, "900 K": -176}, "with_a_coefficient_of_at_least_100_microvolt_per_K": {"highest_power_factor_over_relaxation_time_1e10_W_per_m_K2_s": {"300 K": 27}, "doping_at_that_power_factor_per_cm3": {"300 K": 7e+20}, "seebeck_coefficient_at_that_power_factor_microvolt_per_K": {"300 K": -100}}, "gap_of_these_bands_eV": 1.26}, "ground_state": {"method": "r²SCAN+rVV10", "program": "dft", "energy_above_hull_meV_per_atom": 10, "magnetic_order": "none"}, "notes_on_the_results": {"notes": ["The bands are r²SCAN's, corrected by a fit to HSE06's own levels at 44 k-points. Near the edges the fit misses a point that is left out of it by about 4 meV, on average.", "The bands have a gap of 1.26 eV.", "The sums count the calculated bands' states within 1.2 eV of the band edges, with BoltzTraP2's limit on the Fermi function's argument (fd._FD_XMAX) set to 60. For the second set, our script finds the mean squared velocity at each energy in bins of 0.005 meV, on up to eight randomly shifted k-meshes.", "BoltzTraP2 interpolated the bands from 454 k-points that symmetry leaves distinct, and misses further points near the edges by about 1 meV. The crystal's lattice planes lie up to 12.8 Å apart, so each k-point near a band edge was put on a line of 12 across the zone, at right angles to those planes. As a check, the sums were repeated with lines of half as many, and with a Fourier series that is smoother from one line to the next, each time with other random shifts. That changes the given tables of Seebeck coefficients and conductivities by 1% or less, with a coefficient's size taken as at least 86 μV/K and at most 500.", "At 900 K and light doping, the undoped crystal's own electrons and holes shrink the second set's values. Those values then hang on the gap.", "The undoped values hang on the gap, and the coefficient above all on the assumption that electrons and holes have the same relaxation time. At 600 and 900 K the two sets disagree even in its sign, so the bands alone don't settle it. At 600 and 900 K they hold only for a perfect crystal, since a real one's defects can outnumber so few carriers. At 300 K so few carriers cross the gap that they aren't given.", "The highest power factor is sought among the dopings of 10¹⁷ to 10²¹ per cm³ that give the coefficient the carriers' own sign, and leave the Fermi level within 0.5 eV of the gap. At 900 K it is still rising at one of those limits. At 300 K its coefficient is under 100 μV/K in size, so the carriers' own conduction of heat would leave a poor thermoelectric.", "The remaining notes are on the crystal's structure and ground state.", "At its size, the gap in r²SCAN+rVV10 is typically 20 to 40% too narrow, by our tests, and can be under half the real one."]}, "run_times": {"this_property": ["r²SCAN single point, 2 runs (6 atoms): 5 s (98 k-points) and 9 s (432 k-points) on 4 vCPUs.", "r²SCAN single point with band energies, 3 runs (6 atoms, 225 k-points): from 5 s (bands at 21 k-points) to 13 s (bands at 179 k-points) on 4 vCPUs (AMD EPYC), summing to 26 s.", "r²SCAN+SOC single point with band energies, 4 runs (6 atoms, 225 k-points): from 9 s (bands at 50 k-points) to 17 s (bands at 152 k-points) on 16 vCPUs, summing to 58 s.", "r²SCAN+SOC single point with band energies (6 atoms, 225 k-points, bands at 14 k-points): 16 s on 4 vCPUs (AMD EPYC).", "Gaussian-process model of a hybrid's correction to the bands, 3 runs: 1 s each on 4 vCPUs (AMD EPYC), summing to 3 s.", "HSE06+SOC single point with band energies, 2 runs (6 atoms, 72 k-points, light settings): 73 s (bands at 12 k-points) and 77 s (bands at 18 k-points) on 16 vCPUs (AMD EPYC).", "BoltzTraP2, band interpolation and Boltzmann transport, 3 runs (6 atoms, 6 bands): from 13 s to 18 s (both of those: 454 irreducible k-points) on 4 vCPUs (AMD EPYC), summing to 45 s.", "Together these used 62 vCPU-minutes."]}}